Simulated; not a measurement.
{"material": "P4₂/mnm V₈N(100) on Pm-3n Nb₃Pt(110)", "family": "joints between two conductors", "design": {"substrate": "Nb3Pt", "film": "V8N", "fit": 1}, "method": "One abrupt interface between two stoichiometric slabs in vacuum, at 0 K, with the film strained to the substrate. Indices are on the axes of each space group's standard setting. Each crystal was relaxed beforehand in r²SCAN+rVV10 in VASP. The learned potential PET-MAD ranked its faces and endings, and with D3 chose the arrangement, and but for magnetic metals and some other magnets set the film's thinning and inner displacements and each slab's far face, which DFT holds as they are. r²SCAN+rVV10 in our DFT code (PAW, 480 eV, dipole correction) relaxed up to 6 Å on each side of the interface, and the same atoms of each slab alone, for up to three pairs of endings. The values are those of the pair with the highest work of separation less the cost of its two cuts, which is the potential's less what the bare slabs gain in DFT.", "check_against_measurements": {"summary": "The works were compared with published values for 30 pairs. The 6 pairs of solid elements, whose values rest on estimated surface energies, were 0.27 J/m² off (root mean square), but the 24 of a metal on a carbide, nitride or boride, mostly measured as liquid drops and then raised by 28% (the median by which the solid metals' calculated surface energies exceed their liquids' measured surface tensions), were 1.3 J/m² too high on average, and their differences hardly beat predicting none (1.15 against 1.26 J/m²). The work functions of 41 faces, nearly all of elements, were 0.31 eV off, and 0.11 eV too low on average. Works between other compounds, and the distance, are unchecked. About a fifth of the library was added after this comparison: most of its magnets, ordered alloys and semimetals, every crystal of over 24 atoms, and those with Pr, Nd or a noble gas.", "properties": {"work of separation": {"bar": "missed, with an error in a change of 1.18 J/m², against a bar of 0.45 and 1.44 for predicting no change", "least_change_taken_as_resolved": "1.45 J/m²"}, "contact potential": {"bar": "missed, with an error in a change of 0.41 eV, against a bar of 0.30 and 0.82 for predicting no change", "least_change_taken_as_resolved": "0.45 eV"}}}, "warnings": ["Nothing tests how far the two crystals would react in time, or whether this interface could be grown. Other faces, endings or oxygen contents can give very different values."], "substrate": {"formula": "Nb3Pt", "space_group": "Pm-3n", "lattice_lengths_A": [5.159, 5.159, 5.159], "face": "(110)", "cells_in_the_ending": 1, "outer_planes_before_relaxing": "Pt₂, Nb₂ at 0.9 Å, Nb₂ at 1.8 Å, Nb₂ at 2.7 Å", "on_the_relaxed_bare_face": "each element's outermost atom lies at a depth of 0.0 Å for Pt and 0.6 Å for Nb", "bare_work_function_eV": 4.87}, "film": {"formula": "V8N", "space_group": "P4_2/mnm", "lattice_lengths_A": [8.673, 8.673, 2.954], "face": "(100)", "cells_in_the_ending": 1, "outer_planes_before_relaxing": "V₂, V₂ at 0.4 Å, N at 1.4 Å, V₃ at 2.4 Å", "on_the_relaxed_bare_face": "each element's outermost atom lies at a depth of 0.0 Å for V and 1.3 Å for N", "note": "The lattice lengths are the unstrained crystal's, and the bare levels the strained film's.", "bare_work_function_eV": 4.89}, "fit": "3 cells of V₈N(100) on 2 of Nb₃Pt(110), with [011] along [1-11], in 75.3 Å² and 145 atoms; the film is strained by +0.8% and −2.9% in the plane and +1.4% along its normal", "values": {"work_of_separation_J_per_m2": 5.19, "shortest_distance_across_A": 2.38, "contact_potential_eV": 0.02}, "standard_errors": {}, "definitions": {"work_of_separation_J_per_m2": "The energy to part the interface into two relaxed slabs, with the film still strained.", "shortest_distance_across_A": "The shortest distance between an atom of the substrate and one of the film.", "contact_potential_eV": "The film's work function less the substrate's, on the bare faces that join."}, "search": ["the learned potential PET-MAD, with D3's dispersion, relaxed 72 placings of 9 pairs of endings, and has a work of separation of 5.60 J/m² for this one", "Nb₃Pt ends, before relaxing and in one cell of its face, in Pt₂, Nb₂ at 0.9 Å, Nb₂ at 1.8 Å, Nb₂ at 2.7 Å", "V₈N ends, before relaxing and in one cell of its face, in V₂, V₂ at 0.4 Å, N at 1.4 Å, V₃ at 2.4 Å"], "other_endings": ["in the same DFT with Nb₃Pt ending in Nb₂, Nb₂ at 0.9 Å, Pt₂ at 1.8 Å, Nb₂ at 2.7 Å and V₈N ending in V₂, V₂ at 2.0 Å, V₂ at 2.2 Å (the cut goes through a plane of V₄, and leaves it partly filled, with V₂), which ranks 0.25 J/m² behind: contact potential −0.17 eV and work of separation 5.20 J/m², with a bare work function of 4.10 eV for Nb₃Pt, a bare work function of 3.93 eV for V₈N and V–Nb nearest across (its joined cell's furthest atom, of V, moved 2.42 Å; less sure, for a rearranged joined cell)", "in the same DFT with Nb₃Pt ending in Nb₂, Nb₂ at 0.9 Å, Pt₂ at 1.8 Å, Nb₂ at 2.7 Å, which ranks 0.34 J/m² behind: contact potential +0.79 eV and work of separation 4.83 J/m², with a bare work function of 4.10 eV for Nb₃Pt and V–Nb nearest across (its joined cell's furthest atom, of Nb, moved 0.49 Å)"], "bonding": "shortest distance across 2.38 Å (V–Pt, the film's atom first); contacts within 1.17 times their covalent radii and 0.7 Å of both atoms' shortest: V–Pt 21.3 per nm² at 2.38–3.04 Å, V–Nb 19.9 per nm² at 2.68–3.58 Å", "structure": {"cell_A": [[5.159, 7.296, 0.0], [-5.159, 7.296, 0.0], [0.0, 0.0, 40.32]], "symbols": "Nb Nb Nb Nb Nb Nb Pt Pt Nb Nb Nb Nb Nb Nb Pt Pt Nb Nb Nb Nb Nb Nb Pt Pt Nb Nb Nb Nb Nb Nb Pt Pt Nb Nb Nb Nb Nb Nb Pt Pt Nb Nb Nb Nb Nb Nb Pt Pt Nb Nb Nb Nb Nb Nb Pt Pt Nb Nb Nb Nb Nb Nb Pt Pt V V V V N V V V V V V V V N V V V V V V V V N V V V V V V V V N V V V V V V V V N V V V V V V V V N V V V V V V V V N V V V V V V V V N V V V V V V V V N V V V V", "substrate_atoms": 64, "positions_from_the_learned_potential_A": [[2.58, 6.55, 6.97], [-0.0, 4.4, 6.98], [-3.87, 9.12, 7.84], [-1.29, 9.12, 7.84], [2.58, 4.57, 8.49], [-0.0, 6.37, 8.49], [-0.0, 3.7, 9.64], [-2.58, 7.24, 9.65], [-2.58, 10.04, 10.41], [-0.0, 0.9, 10.41], [1.29, 5.47, 11.36], [-1.29, 12.77, 11.36], [-2.58, 8.21, 12.27], [0.0, 2.74, 12.27], [0.0, 0.0, 13.18], [2.58, 3.65, 13.18], [2.58, 6.38, 14.09], [0.0, 4.56, 14.09], [1.29, 1.82, 15.01], [-1.29, 9.12, 15.01], [2.57, 4.54, 15.91], [0.0, 6.39, 15.92], [-0.01, 3.72, 16.85], [-2.59, 7.22, 16.85], [-2.59, 9.95, 17.65], [0.02, 1.01, 17.64], [1.28, 5.48, 18.77], [3.86, 5.46, 18.66], [-2.61, 8.17, 19.63], [0.06, 2.81, 19.67], [5.06, 7.43, 20.15], [-2.52, 10.85, 20.18], [-2.58, 6.55, 6.97], [-0.0, 11.7, 6.98], [1.29, 9.12, 7.84], [3.87, 9.12, 7.84], [-2.58, 4.57, 8.49], [-0.0, 13.67, 8.49], [-0.0, 10.99, 9.64], [2.58, 7.24, 9.65], [2.57, 10.04, 10.41], [-0.0, 8.2, 10.41], [-3.87, 5.47, 11.36], [-1.29, 5.47, 11.36], [2.58, 8.21, 12.27], [0.0, 10.03, 12.27], [0.0, 7.3, 13.18], [-2.58, 3.65, 13.18], [-2.58, 6.38, 14.09], [0.0, 11.86, 14.09], [1.29, 9.12, 15.01], [-1.29, 1.82, 15.01], [-2.59, 4.57, 15.91], [0.0, 13.69, 15.93], [0.01, 11.01, 16.83], [2.57, 7.23, 16.8], [2.56, 9.97, 17.62], [-0.02, 8.29, 17.65], [1.28, 12.77, 18.81], [-1.3, 5.49, 18.7], [2.52, 8.17, 19.49], [0.0, 10.08, 19.59], [-0.08, 7.37, 20.21], [-2.45, 3.53, 20.15], [-0.95, 7.57, 33.35], [-1.55, 5.33, 32.92], [1.11, 12.68, 32.87], [0.26, 10.26, 32.72], [-1.55, 10.8, 32.06], [0.28, 6.63, 30.98], [-2.34, 6.6, 30.89], [2.01, 11.49, 30.8], [-0.47, 11.56, 30.59], [-1.28, 5.52, 28.92], [-0.57, 7.84, 28.69], [0.22, 10.22, 28.58], [1.15, 12.71, 28.55], [-2.38, 4.74, 27.57], [-2.46, 6.51, 26.59], [0.2, 6.56, 26.55], [-0.74, 11.37, 26.45], [1.69, 11.26, 26.21], [-0.9, 7.63, 24.59], [-1.59, 5.3, 24.29], [1.04, 12.63, 24.28], [0.09, 10.16, 24.17], [-1.5, 10.86, 23.12], [0.17, 6.52, 22.45], [-2.39, 6.52, 21.95], [1.9, 11.51, 22.31], [-0.45, 11.66, 21.72], [0.77, 5.14, 33.35], [0.17, 2.9, 32.92], [2.83, 10.25, 32.87], [1.98, 7.83, 32.72], [0.17, 8.37, 32.06], [2.0, 4.19, 30.98], [-0.62, 4.17, 30.89], [3.73, 9.06, 30.8], [1.25, 9.13, 30.59], [0.44, 3.09, 28.92], [1.15, 5.41, 28.69], [1.93, 7.79, 28.58], [2.87, 10.27, 28.55], [-0.66, 2.31, 27.57], [-0.74, 4.08, 26.59], [1.92, 4.13, 26.54], [0.99, 8.94, 26.45], [3.42, 8.84, 26.2], [0.84, 5.19, 24.57], [0.13, 2.85, 24.3], [2.78, 10.19, 24.23], [1.86, 7.72, 24.15], [0.18, 8.37, 23.21], [1.84, 4.13, 22.39], [-0.68, 4.12, 22.12], [3.74, 9.01, 22.11], [1.31, 9.14, 21.88], [-2.67, 10.0, 33.35], [-3.27, 7.76, 32.92], [4.55, 7.82, 32.87], [3.7, 5.39, 32.72], [1.89, 5.94, 32.06], [-1.44, 9.06, 30.98], [1.1, 1.73, 30.89], [0.29, 13.92, 30.8], [2.97, 6.7, 30.59], [-3.0, 7.95, 28.92], [-2.29, 10.28, 28.69], [3.65, 5.35, 28.58], [4.59, 7.84, 28.55], [-4.1, 7.17, 27.57], [0.99, 1.65, 26.59], [-1.52, 9.0, 26.54], [2.7, 6.51, 26.44], [-0.03, 13.7, 26.21], [-2.58, 10.07, 24.55], [-3.3, 7.75, 24.28], [4.48, 7.78, 24.23], [3.55, 5.31, 24.14], [1.93, 5.97, 23.14], [-1.45, 9.05, 22.22], [1.11, 1.7, 22.16], [0.31, 13.88, 22.35], [2.89, 6.61, 21.59]], "relaxed_positions_A": [[2.58, 6.55, 6.97], [-0.0, 4.4, 6.98], [-3.87, 9.12, 7.84], [-1.29, 9.12, 7.84], [2.58, 4.57, 8.49], [0.0, 6.37, 8.49], [-0.0, 3.7, 9.64], [-2.58, 7.24, 9.65], [-2.58, 10.04, 10.41], [-0.0, 0.9, 10.41], [1.29, 5.47, 11.36], [-1.29, 12.77, 11.36], [-2.58, 8.21, 12.27], [0.0, 2.74, 12.27], [0.0, 0.0, 13.18], [2.58, 3.65, 13.18], [2.58, 6.38, 14.09], [0.0, 4.56, 14.09], [1.29, 1.82, 15.01], [-1.29, 9.12, 15.01], [2.57, 4.57, 15.94], [0.0, 6.37, 15.94], [0.01, 3.7, 16.86], [-2.58, 7.24, 16.85], [-2.58, 9.98, 17.65], [0.01, 0.96, 17.65], [1.28, 5.48, 18.83], [3.85, 5.45, 18.73], [-2.59, 8.12, 19.6], [0.04, 2.82, 19.62], [5.1, 7.44, 20.21], [-2.53, 10.75, 20.23], [-2.58, 6.55, 6.97], [-0.0, 11.7, 6.98], [1.29, 9.12, 7.84], [3.87, 9.12, 7.84], [-2.58, 4.57, 8.49], [0.0, 13.67, 8.49], [-0.0, 10.99, 9.64], [2.58, 7.24, 9.65], [2.57, 10.04, 10.41], [-0.0, 8.2, 10.41], [-3.87, 5.47, 11.36], [-1.29, 5.47, 11.36], [2.58, 8.21, 12.27], [0.0, 10.03, 12.27], [0.0, 7.3, 13.18], [-2.58, 3.65, 13.18], [-2.58, 6.38, 14.09], [0.0, 11.86, 14.09], [1.29, 9.12, 15.01], [-1.29, 1.82, 15.01], [-2.58, 4.58, 15.93], [0.0, 13.66, 15.94], [0.0, 10.99, 16.83], [2.57, 7.24, 16.82], [2.58, 9.99, 17.63], [-0.01, 8.26, 17.64], [1.28, 12.76, 18.8], [-1.29, 5.48, 18.74], [2.56, 8.13, 19.49], [0.01, 10.1, 19.57], [-0.09, 7.45, 20.25], [-2.46, 3.48, 20.2], [-0.95, 7.58, 33.4], [-1.55, 5.34, 32.97], [1.11, 12.69, 32.92], [0.26, 10.27, 32.77], [-1.55, 10.82, 32.12], [0.29, 6.64, 31.04], [-2.33, 6.61, 30.94], [2.01, 11.5, 30.86], [-0.46, 11.57, 30.64], [-1.28, 5.53, 28.97], [-0.57, 7.86, 28.74], [0.22, 10.23, 28.64], [1.15, 12.72, 28.61], [-2.37, 4.75, 27.62], [-2.45, 6.52, 26.64], [0.19, 6.58, 26.61], [-0.75, 11.38, 26.49], [1.69, 11.28, 26.26], [-0.91, 7.64, 24.61], [-1.58, 5.3, 24.34], [1.06, 12.65, 24.32], [0.11, 10.18, 24.23], [-1.5, 10.86, 23.19], [0.19, 6.53, 22.46], [-2.4, 6.51, 21.98], [1.92, 11.52, 22.34], [-0.46, 11.64, 21.77], [0.77, 5.15, 33.4], [0.17, 2.91, 32.97], [2.83, 10.26, 32.92], [1.98, 7.84, 32.77], [0.17, 8.38, 32.12], [2.0, 4.21, 31.04], [-0.61, 4.18, 30.94], [3.73, 9.07, 30.86], [1.26, 9.14, 30.64], [0.44, 3.1, 28.97], [1.15, 5.42, 28.74], [1.94, 7.8, 28.64], [2.87, 10.28, 28.61], [-0.65, 2.32, 27.62], [-0.73, 4.09, 26.64], [1.91, 4.15, 26.6], [0.98, 8.95, 26.5], [3.42, 8.85, 26.25], [0.84, 5.2, 24.62], [0.13, 2.87, 24.36], [2.78, 10.21, 24.28], [1.85, 7.74, 24.22], [0.19, 8.39, 23.24], [1.84, 4.16, 22.42], [-0.66, 4.14, 22.13], [3.76, 9.04, 22.14], [1.3, 9.17, 21.92], [-2.67, 10.02, 33.4], [-3.27, 7.77, 32.97], [4.55, 7.83, 32.92], [3.7, 5.41, 32.77], [1.89, 5.95, 32.12], [-1.43, 9.07, 31.04], [1.11, 1.74, 30.94], [0.29, 13.93, 30.86], [2.98, 6.71, 30.64], [-3.0, 7.97, 28.97], [-2.29, 10.29, 28.74], [3.66, 5.37, 28.64], [4.59, 7.85, 28.61], [-4.09, 7.19, 27.62], [0.99, 1.66, 26.64], [-1.52, 9.01, 26.6], [2.69, 6.52, 26.5], [-0.03, 13.71, 26.26], [-2.6, 10.06, 24.58], [-3.31, 7.75, 24.34], [4.49, 7.8, 24.28], [3.56, 5.32, 24.19], [1.94, 5.99, 23.2], [-1.43, 9.08, 22.24], [1.08, 1.72, 22.17], [0.28, 13.87, 22.4], [2.92, 6.66, 21.7]], "largest_force_eV_per_A": 0.027}, "run_times": ["structure search with the learned potential PET-MAD and D3 (145 atoms): 432 s on 16 vCPUs (AMD EPYC).", "r²SCAN+rVV10 relaxation of a slab in our DFT code, 7 runs (64 to 145 atoms): 112 to 1,335 s each on 16 vCPUs (Intel Xeon).", "r²SCAN+rVV10 single point of a slab in our DFT code, 7 runs (64 to 145 atoms): 74 to 889 s each on 16 vCPUs (Intel Xeon)."]}